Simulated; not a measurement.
{"material": "Al₀.₅Ga₀.₅N/GaN on Al₀.₃₁₂₅Ga₀.₆₈₇₅N(0001)", "family": "junctions of wurtzite nitrides and oxides", "design": {"substrate": "Al0.3125Ga0.6875N", "face": "0001", "first": "Al0.5Ga0.5N", "second": "GaN"}, "junction": "Al₀.₅Ga₀.₅N/GaN on Al₀.₃₁₂₅Ga₀.₆₈₇₅N(0001)", "substrate": "Al0.3125Ga0.6875N", "face": "0001", "method": "VASP. Each layer is strained to the substrate's lattice and relaxed in r²SCAN+rVV10. Its band edges are HSE06's, plus the shift that spin–orbit coupling gives the valence edge in r²SCAN. A superlattice of the two, relaxed in r²SCAN, lines them up. An alloy's conduction edge is the centre of its lowest unfolded valley.", "check_against_measurements": {"summary": "Against ten measured wurtzite junctions, all with GaN or ZnO as one side, changes in the barrier for holes were worse than predicting none. That comes from ScAlN on GaN, which missed a second-hand value (Jin et al., 2020, as quoted by Lonergan et al., 2026) by 0.79 eV. Our DFT code gives the same barrier within 0.01, and the cause is unchecked. Scandium was left out of these rules after that was seen. The other nine missed by 0.07 on average, where their measured barriers average only 0.11 and none is over 0.25, so they miss the bar too. Of four barriers for electrons, two came out at about half the measured value, and one at over twice it. Larger barriers are unchecked, and the gaps weren't scored.", "properties": {"barrier for electrons": {"bar": "missed, with only four measured junctions against the six needed, which were 0.18 eV off on barriers that average 0.33", "least_change_taken_as_resolved": "0.35 eV"}, "barrier for holes": {"bar": "missed, with an error in a change of 0.25 eV, or 0.09 without one junction with scandium, where predicting no change has 0.17 and the bar is half of that", "least_change_taken_as_resolved": "0.35 eV"}}, "failed": {"barrier for holes, counting one junction with scandium, which was then left out of the family": "an error in a change of 0.25 eV, against a bar of 0.09 and 0.17 for predicting no change"}}, "limits": "The atoms are at rest and the interfaces abrupt. Each layer is taken as coherent and uniform, whether or not it could be grown so. This method's gaps are mostly too small, by up to about 0.3 eV in cubic III–V compounds, 0.5 in cubic II–VI ones and 0.9 in ZnO, so it can close a narrow gap that is really open. On this polar face the layers' polarisation gives them fields. The barriers are the steps at the interfaces, without those. An alloy's small cell can split its top valence bands without any strain, which lifts its valence edge. The small cell also mixes the valleys, so the conduction edge can lie 0.3 eV above the cell's lowest level, and is then uncertain by about 0.1. The line-up is the mean over two cuts of the alloy's cell, of which the first is shown.", "definition": "A barrier is the step in energy that a carrier meets in passing from the first layer into the second, as the mean of the superlattice's two interfaces. For electrons it is the second layer's conduction edge less the first's, and for holes the first layer's valence edge less the second's.", "barriers_eV": {"HSE06": {"electrons": -0.572, "holes": -0.411}, "HSE06 with spin–orbit coupling": {"electrons": -0.572, "holes": -0.411}}, "alignment_as_calculated": "of type I, with both carriers in the second layer", "fields_along_0001_in_the_superlattices_layers_MV_per_cm": [2.1, -2.3], "first_layer": {"material": "Al0.5Ga0.5N", "cell": "one special quasirandom structure of 32 atoms", "unstrained_a_by_Vegards_law_A": 3.142, "mean_strain_in_plane_percent": 0.48, "strain_along_growth_axis_percent": -0.1, "mean_tensile_stress_in_plane_GPa": 2.5, "mean_bond_lengths_A": {"Al–N": 1.898, "Ga–N": 1.949}, "band_gap_eV": {"HSE06": 4.257, "HSE06 with spin–orbit coupling": 4.255}, "HSE06_valleys_above_conduction_edge_eV": {"Γ": [0.0], "U": [1.53, 1.54, 1.54], "K": [2.07], "M": [2.28, 2.3, 2.32]}, "r2SCAN_splitting_of_top_two_valence_bands_by_strain_and_the_cells_low_symmetry_eV": 0.017, "structure_before_relaxing": {"cell_A": [[6.314, 0.0, 0.0], [-3.157, 5.468, 0.0], [0.0, 0.0, 10.123]], "symbols": ["Al", "N", "Al", "N", "Ga", "N", "Ga", "N", "Al", "N", "Al", "N", "Ga", "N", "Ga", "N", "Al", "N", "Ga", "N", "Al", "N", "Ga", "N", "Ga", "N", "Al", "N", "Ga", "N", "Al", "N"], "positions_A": [[0.0, 1.823, 1.265], [0.0, 1.823, 3.163], [1.578, 0.911, 3.796], [1.578, 0.911, 0.633], [0.0, 1.823, 6.327], [0.0, 1.823, 8.225], [1.578, 0.911, 8.858], [1.578, 0.911, 5.694], [-1.578, 4.557, 1.265], [-1.578, 4.557, 3.163], [0.0, 3.645, 3.796], [0.0, 3.645, 0.633], [-1.578, 4.557, 6.327], [-1.578, 4.557, 8.225], [0.0, 3.645, 8.858], [0.0, 3.645, 5.694], [3.157, 1.823, 1.265], [3.157, 1.823, 3.163], [4.736, 0.911, 3.796], [4.736, 0.911, 0.633], [3.157, 1.823, 6.327], [3.157, 1.823, 8.225], [4.736, 0.911, 8.858], [4.736, 0.911, 5.694], [1.578, 4.557, 1.265], [1.578, 4.557, 3.163], [3.157, 3.645, 3.796], [3.157, 3.645, 0.633], [1.578, 4.557, 6.327], [1.578, 4.557, 8.225], [3.157, 3.645, 8.858], [3.157, 3.645, 5.694]]}, "structure_after_relaxing": {"cell_A": [[6.314, 0.0, 0.0], [-3.157, 5.468, 0.0], [0.0, 0.0, 10.142]], "symbols": ["Al", "N", "Al", "N", "Ga", "N", "Ga", "N", "Al", "N", "Al", "N", "Ga", "N", "Ga", "N", "Al", "N", "Ga", "N", "Al", "N", "Ga", "N", "Ga", "N", "Al", "N", "Ga", "N", "Al", "N"], "positions_A": [[0.003, 1.821, 1.276], [0.034, 1.84, 3.169], [1.582, 0.912, 3.763], [1.58, 0.91, 0.711], [0.009, 1.824, 6.307], [0.005, 1.823, 8.252], [1.585, 0.913, 8.887], [1.617, 0.929, 5.665], [-1.585, 4.554, 1.274], [-1.584, 4.556, 3.179], [-0.006, 3.644, 3.764], [-0.037, 3.626, 0.699], [-1.581, 4.558, 6.308], [-1.614, 4.541, 8.265], [-0.005, 3.647, 8.887], [-0.002, 3.647, 5.654], [3.154, 1.83, 1.266], [3.122, 1.847, 3.156], [4.73, 0.918, 3.783], [4.734, 0.953, 0.693], [3.149, 1.828, 6.315], [3.15, 1.864, 8.218], [4.727, 0.918, 8.873], [4.699, 0.931, 5.734], [1.587, 4.552, 1.267], [1.583, 4.518, 3.217], [3.163, 3.64, 3.779], [3.197, 3.622, 0.631], [1.582, 4.547, 6.317], [1.612, 4.535, 8.28], [3.161, 3.638, 8.873], [3.16, 3.603, 5.671]]}}, "second_layer": {"material": "GaN", "cell": "four atoms", "unstrained_a_by_Vegards_law_A": 3.182, "mean_strain_in_plane_percent": -0.79, "strain_along_growth_axis_percent": 0.35, "mean_tensile_stress_in_plane_GPa": -3.7, "mean_bond_lengths_A": {"Ga–N": 1.939}, "band_gap_eV": {"HSE06": 3.274, "HSE06 with spin–orbit coupling": 3.272}, "HSE06_valleys_above_conduction_edge_eV": {"Γ": [0.0], "U": [2.11, 2.11, 2.11], "K": [2.95], "M": [3.2, 3.2, 3.2]}, "r2SCAN_splitting_of_top_two_valence_bands_eV": 0.004, "structure_before_relaxing": {"cell_A": [[3.157, 0.0, 0.0], [-1.578, 2.734, 0.0], [0.0, 0.0, 5.206]], "symbols": ["Ga", "N", "Ga", "N"], "positions_A": [[0.0, 1.823, 1.301], [0.0, 1.823, 3.253], [1.578, 0.911, 3.904], [1.578, 0.911, 0.651]]}, "structure_after_relaxing": {"cell_A": [[3.157, 0.0, 0.0], [-1.578, 2.734, 0.0], [0.0, 0.0, 5.199]], "symbols": ["Ga", "N", "Ga", "N"], "positions_A": [[0.0, 1.823, 1.3], [-0.0, 1.823, 3.249], [1.578, 0.911, 3.899], [1.578, 0.911, 0.65]]}}, "superlattice_before_relaxing": {"cell_A": [[6.314, 0.0, 0.0], [-3.157, 5.468, 0.0], [0.0, 0.0, 30.811]], "symbols": ["Al", "N", "Al", "N", "Ga", "N", "Ga", "N", "Al", "N", "Al", "N", "Ga", "N", "Ga", "N", "Al", "N", "Ga", "N", "Al", "N", "Ga", "N", "Ga", "N", "Al", "N", "Ga", "N", "Al", "N", "Al", "N", "Al", "N", "Al", "N", "Al", "N", "Al", "N", "Ga", "N", "Ga", "N", "Al", "N", "Ga", "N", "Ga", "N", "Ga", "N", "Ga", "N", "Ga", "N", "Ga", "N", "Ga", "N", "Ga", "N", "Ga", "N", "Ga", "N", "Ga", "N", "Ga", "N", "Ga", "N", "Ga", "N", "Ga", "N", "Ga", "N", "Ga", "N", "Ga", "N", "Ga", "N", "Ga", "N", "Ga", "N", "Ga", "N", "Ga", "N", "Ga", "N"], "positions_A": [[0.003, 1.821, 1.276], [0.034, 1.84, 3.169], [1.582, 0.912, 3.763], [1.58, 0.91, 0.711], [0.009, 1.824, 6.307], [0.005, 1.823, 8.252], [1.585, 0.913, 8.887], [1.617, 0.929, 5.665], [-1.585, 4.554, 1.274], [-1.584, 4.556, 3.179], [-0.006, 3.644, 3.764], [-0.037, 3.626, 0.699], [-1.581, 4.558, 6.308], [-1.614, 4.541, 8.265], [-0.005, 3.647, 8.887], [-0.002, 3.647, 5.654], [3.154, 1.83, 1.266], [3.122, 1.847, 3.156], [4.73, 0.918, 3.783], [4.734, 0.953, 0.693], [3.149, 1.828, 6.315], [3.15, 1.864, 8.218], [4.727, 0.918, 8.873], [4.699, 0.931, 5.734], [1.587, 4.552, 1.267], [1.583, 4.518, 3.217], [3.163, 3.64, 3.779], [3.197, 3.622, 0.631], [1.582, 4.547, 6.317], [1.612, 4.535, 8.28], [3.161, 3.638, 8.873], [3.16, 3.603, 5.671], [0.003, 1.821, 11.418], [0.034, 1.84, 13.312], [1.582, 0.912, 13.906], [1.58, 0.91, 10.853], [-1.585, 4.554, 11.416], [-1.584, 4.556, 13.322], [-0.006, 3.644, 13.906], [-0.037, 3.626, 10.841], [3.154, 1.83, 11.409], [3.122, 1.847, 13.298], [4.73, 0.918, 13.926], [4.734, 0.953, 10.835], [1.587, 4.552, 11.409], [1.583, 4.518, 13.359], [3.163, 3.64, 13.921], [3.197, 3.622, 10.773], [0.0, 1.823, 16.513], [-0.0, 1.823, 18.463], [1.578, 0.911, 19.113], [1.578, 0.911, 15.863], [0.0, 1.823, 21.712], [-0.0, 1.823, 23.662], [1.578, 0.911, 24.312], [1.578, 0.911, 21.062], [0.0, 1.823, 26.911], [-0.0, 1.823, 28.861], [1.578, 0.911, 29.511], [1.578, 0.911, 26.261], [-1.578, 4.557, 16.513], [-1.578, 4.557, 18.463], [-0.0, 3.645, 19.113], [0.0, 3.645, 15.863], [-1.578, 4.557, 21.712], [-1.578, 4.557, 23.662], [-0.0, 3.645, 24.312], [0.0, 3.645, 21.062], [-1.578, 4.557, 26.911], [-1.578, 4.557, 28.861], [-0.0, 3.645, 29.511], [0.0, 3.645, 26.261], [3.157, 1.823, 16.513], [3.157, 1.823, 18.463], [4.735, 0.911, 19.113], [4.736, 0.911, 15.863], [3.157, 1.823, 21.712], [3.157, 1.823, 23.662], [4.735, 0.911, 24.312], [4.736, 0.911, 21.062], [3.157, 1.823, 26.911], [3.157, 1.823, 28.861], [4.735, 0.911, 29.511], [4.736, 0.911, 26.261], [1.579, 4.557, 16.513], [1.578, 4.557, 18.463], [3.157, 3.645, 19.113], [3.157, 3.645, 15.863], [1.579, 4.557, 21.712], [1.578, 4.557, 23.662], [3.157, 3.645, 24.312], [3.157, 3.645, 21.062], [1.579, 4.557, 26.911], [1.578, 4.557, 28.861], [3.157, 3.645, 29.511], [3.157, 3.645, 26.261]]}, "superlattice_after_relaxing": {"cell_A": [[6.314, 0.0, 0.0], [-3.157, 5.468, 0.0], [0.0, 0.0, 30.811]], "symbols": ["Al", "N", "Al", "N", "Ga", "N", "Ga", "N", "Al", "N", "Al", "N", "Ga", "N", "Ga", "N", "Al", "N", "Ga", "N", "Al", "N", "Ga", "N", "Ga", "N", "Al", "N", "Ga", "N", "Al", "N", "Al", "N", "Al", "N", "Al", "N", "Al", "N", "Al", "N", "Ga", "N", "Ga", "N", "Al", "N", "Ga", "N", "Ga", "N", "Ga", "N", "Ga", "N", "Ga", "N", "Ga", "N", "Ga", "N", "Ga", "N", "Ga", "N", "Ga", "N", "Ga", "N", "Ga", "N", "Ga", "N", "Ga", "N", "Ga", "N", "Ga", "N", "Ga", "N", "Ga", "N", "Ga", "N", "Ga", "N", "Ga", "N", "Ga", "N", "Ga", "N", "Ga", "N"], "positions_A": [[0.004, 1.823, 1.263], [0.034, 1.841, 3.158], [1.582, 0.913, 3.762], [1.578, 0.909, 0.685], [0.01, 1.824, 6.311], [0.005, 1.823, 8.256], [1.585, 0.913, 8.897], [1.617, 0.93, 5.661], [-1.579, 4.559, 1.27], [-1.581, 4.558, 3.173], [-0.007, 3.644, 3.765], [-0.038, 3.626, 0.669], [-1.582, 4.558, 6.309], [-1.614, 4.54, 8.266], [-0.005, 3.647, 8.895], [-0.002, 3.646, 5.652], [3.153, 1.824, 1.257], [3.121, 1.844, 3.145], [4.73, 0.92, 3.784], [4.736, 0.953, 0.673], [3.149, 1.829, 6.317], [3.15, 1.865, 8.219], [4.727, 0.918, 8.883], [4.699, 0.932, 5.732], [1.579, 4.555, 1.267], [1.58, 4.519, 3.213], [3.163, 3.639, 3.772], [3.195, 3.627, 0.665], [1.583, 4.547, 6.321], [1.613, 4.535, 8.283], [3.161, 3.638, 8.882], [3.16, 3.602, 5.664], [0.003, 1.823, 11.432], [0.035, 1.843, 13.322], [1.578, 0.911, 13.922], [1.581, 0.909, 10.863], [-1.585, 4.553, 11.431], [-1.582, 4.555, 13.335], [-0.007, 3.643, 13.932], [-0.037, 3.626, 10.847], [3.154, 1.83, 11.428], [3.122, 1.847, 13.319], [4.735, 0.918, 13.944], [4.734, 0.953, 10.845], [1.586, 4.55, 11.426], [1.581, 4.516, 13.374], [3.163, 3.643, 13.941], [3.197, 3.621, 10.783], [0.009, 1.826, 16.5], [0.004, 1.824, 18.455], [1.578, 0.91, 19.104], [1.579, 0.91, 15.819], [-0.001, 1.822, 21.704], [-0.001, 1.823, 23.662], [1.579, 0.912, 24.309], [1.579, 0.911, 21.06], [0.001, 1.822, 26.913], [0.002, 1.822, 28.869], [1.578, 0.91, 29.525], [1.579, 0.912, 26.264], [-1.578, 4.558, 16.491], [-1.578, 4.557, 18.45], [-0.001, 3.646, 19.101], [-0.003, 3.644, 15.826], [-1.578, 4.556, 21.707], [-1.578, 4.556, 23.663], [0.001, 3.645, 24.311], [-0.0, 3.645, 21.058], [-1.578, 4.558, 26.911], [-1.578, 4.559, 28.865], [-0.005, 3.644, 29.52], [0.001, 3.646, 26.268], [3.148, 1.825, 16.502], [3.154, 1.823, 18.456], [4.736, 0.911, 19.094], [4.735, 0.914, 15.886], [3.158, 1.822, 21.704], [3.158, 1.823, 23.662], [4.736, 0.911, 24.312], [4.736, 0.911, 21.053], [3.156, 1.822, 26.913], [3.155, 1.821, 28.87], [4.736, 0.915, 29.522], [4.736, 0.911, 26.269], [1.578, 4.548, 16.496], [1.578, 4.553, 18.452], [3.158, 3.646, 19.101], [3.16, 3.643, 15.831], [1.579, 4.557, 21.704], [1.579, 4.557, 23.662], [3.156, 3.645, 24.311], [3.157, 3.646, 21.057], [1.578, 4.557, 26.92], [1.578, 4.557, 28.88], [3.162, 3.645, 29.52], [3.156, 3.646, 26.269]]}, "run_times": ["r²SCAN+rVV10 relaxation of a strained layer in VASP, 2 runs (4 to 32 atoms): 51 to 1,132 s each on 16 vCPUs (AMD EPYC, Intel Xeon).", "r²SCAN and HSE06 levels of a strained layer in VASP, 2 runs (4 to 32 atoms): 489 to 1,900 s each on 16 vCPUs (AMD EPYC).", "r²SCAN levels of a strained layer, without and with spin–orbit coupling, in VASP, 2 runs (4 to 32 atoms): 64 to 623 s each on 16 vCPUs (AMD EPYC, Intel Xeon).", "r²SCAN relaxation of the superlattice in VASP, 3 runs (96 atoms): 2,618 to 5,459 s each on 60 vCPUs (AMD EPYC)."]}